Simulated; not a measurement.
{"formula": "Rb3BeF5", "space_group": "I4/mcm", "property": "band gap", "method": {"name": "HSE06, without phonons or spin–orbit coupling, but for the values that name the coupling", "program": "dft"}, "values": {"band_gap_eV": 8.2, "gap_type": "direct", "valence_top_at": "Γ", "conduction_bottom_at": "Γ", "least_direct_gap_eV": 8.2, "band_gap_with_spin_orbit_eV": 8.19}, "structure": {"cell": {"a": 7.455, "c": 11.179}, "sites": [["Rb", "4a", 0, 0, 0.25], ["Rb", "8h", 0.1794, 0.6794, 0], ["Be", "4b", 0, 0.5, 0.25], ["F", "4c", 0, 0, 0], ["F", "16l", 0.1196, 0.6196, 0.3316]], "relaxed_in": "r²SCAN", "starting_structure": "a calculated one from the Alexandria database"}, "ground_state": {"method": "r²SCAN", "program": "dft", "energy_above_hull_meV_per_atom": 0, "band_gap_eV": 6.96, "magnetic_order": "none"}, "notes_on_the_results": {"notes": ["The gap with spin–orbit coupling is HSE06's, less the 0.01 eV that the coupling takes from the gap in r²SCAN on this structure."], "on_the_method": {"known_error": "In our tests on 19 halides to which it gave over 6 eV, HSE06 was 2 eV narrower than the measured gap on average."}}, "run_times": {"this_property": ["HSE06 single point with band energies (18 atoms, 16 k-points, bands at 2 k-points): 16 s on 16 vCPUs (AMD EPYC).", "r²SCAN+SOC single point with band energies (18 atoms, 3×3×3 k-mesh, with a search for the band edges over many further k-points): 9 s on 16 vCPUs (AMD EPYC).", "Together these used 6.7 vCPU-minutes.", "Of these, the runs added for a study of the band edges with spin–orbit coupling (methods run: r²SCAN+SOC) used 2.4 vCPU-minutes.", "A calculation may also rest on runs that weren't added for it."]}}